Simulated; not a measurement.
{"material": "amorphous Al₅₃Si₃₄Y₁₃ oxide", "nominal_atomic_percent": {"Al": 19.85, "O": 62.55, "Si": 12.73, "Y": 4.87}, "how_its_cells_were_made": "The learned potential PET-MAD-S 1.6 cooled 6 melts of about 98 atoms (starting temperature 3700 to 4100 K) at 81 to 90 K/ps, with its pressure corrected to DFT's, to 45% of their starting temperature, and then to 300 K in a few ps. VASP, in r²SCAN+rVV10 without spin, then relaxed each glass's atoms and volume at 0 K. Springs kept the hot anions from pairing. So fast a quench leaves more disorder than a real glass has, and the composition may really crystallise or unmix.", "cell": "Number 4 of 6. One cell's values scatter about the glass's.", "atoms_in_the_cell": {"Al": 19, "O": 62, "Si": 13, "Y": 5}, "structure": {"method": "A learned potential's quench, last relaxed in r²SCAN+rVV10 by our DFT code.", "cubic_cell_side_angstrom": 10.693, "positions_angstrom": {"Al": [[8.93, 1.96, 8.48], [9.19, 7.1, 9.48], [0.7, 9.21, 5.36], [4.47, 3.8, 1.96], [1.69, 4.18, 5.08], [6.17, 6.83, 8.86], [4.59, 5.52, 4.14], [7.01, 7.6, 3.18], [9.92, 6.71, 1.85], [0.86, 0.54, 7.77], [10.33, 4.68, 7.67], [1.09, 10.44, 2.46], [6.25, 2.78, 4.27], [3.51, 6.01, 9.1], [6.66, 8.91, 0.17], [2.04, 3.21, 9.22], [8.54, 3.37, 5.66], [6.25, 2.16, 7.52], [8.97, 9.61, 1.84]], "O": [[3.75, 1.37, 10.12], [6.83, 2.68, 5.93], [6.98, 6.63, 7.41], [1.27, 7.55, 5.79], [7.46, 7.41, 4.97], [2.32, 2.59, 5.55], [4.53, 7.61, 8.78], [4.95, 3.75, 3.67], [7.78, 3.56, 3.81], [5.88, 9.33, 7.31], [5.29, 5.59, 9.71], [9.85, 2.46, 4.87], [1.43, 8.31, 10.44], [1.59, 2.57, 0.1], [6.5, 1.34, 3.25], [3.29, 7.94, 1.51], [8.71, 7.96, 2.31], [3.6, 0.26, 4.7], [7.44, 1.08, 8.17], [1.02, 3.81, 3.51], [9.87, 0.75, 7.61], [1.4, 0.04, 6.11], [3.4, 2.49, 1.89], [6.91, 5.85, 2.84], [10.1, 2.26, 2.11], [2.15, 1.76, 8.14], [7.43, 7.63, 9.79], [5.94, 7.78, 1.38], [8.76, 0.12, 3.09], [9.72, 8.79, 9.52], [6.55, 9.37, 3.36], [9.12, 3.37, 7.42], [2.67, 6.03, 7.58], [9.8, 8.92, 6.03], [0.95, 10.59, 9.37], [4.95, 7.35, 3.65], [9.69, 6.3, 7.99], [6.26, 3.42, 8.7], [10.56, 9.93, 1.12], [7.74, 10.16, 0.75], [8.24, 4.02, 1.33], [0.43, 4.88, 6.11], [3.62, 4.0, 9.22], [7.2, 10.66, 5.42], [0.94, 6.83, 1.9], [5.61, 5.43, 5.53], [8.3, 5.15, 5.74], [3.45, 10.07, 8.28], [3.79, 7.91, 6.03], [9.67, 6.14, 0.19], [2.54, 6.02, 10.54], [0.8, 9.26, 3.65], [9.14, 2.29, 10.18], [0.58, 4.1, 9.0], [5.5, 3.48, 0.58], [2.92, 5.55, 4.98], [5.5, 9.71, 9.89], [2.29, 0.19, 1.33], [4.67, 1.51, 7.53], [1.17, 1.16, 3.7], [4.2, 5.57, 2.19], [9.49, 5.54, 3.1]], "Si": [[4.82, 9.21, 8.53], [5.22, 3.96, 9.76], [2.76, 1.6, 0.75], [0.08, 2.5, 3.56], [2.27, 1.08, 5.03], [4.58, 7.18, 2.05], [7.31, 0.03, 3.83], [8.08, 4.77, 2.76], [6.98, 6.12, 5.9], [2.02, 7.22, 0.78], [2.69, 6.79, 6.16], [3.59, 0.98, 8.55], [0.32, 9.44, 10.24]], "Y": [[10.36, 3.85, 0.42], [8.01, 1.82, 1.32], [8.18, 9.91, 7.19], [5.03, 9.36, 5.2], [9.85, 6.74, 5.61]]}}, "density": {"method": "The volume that VASP's r²SCAN+rVV10 gave after the learned potential's quench.", "known_error": "It was 4% from the measured density (root mean square) in 45 oxide glasses and dense films.", "g_per_cm3": 3.14}, "thermal_conductivity": {"method": "Calculated by the harmonic theory of Allen and Feldman, in r²SCAN+rVV10 without spin, by our plane-wave PAW DFT code. That relaxed the cell's atoms again at its volume, to 0.003 eV/Å, and found its force constants by perturbation theory, at 500 eV and Γ. They were interpolated to 4×4×4 wavevectors, with the long-ranged forces of the Born charges. A mode's diffusivity sums its couplings to the others by the heat flux, and we gave that sum's delta function a Gaussian's standard deviation of 1.4 meV, which is four spacings of the lower half of the modes. The modes have Bose–Einstein statistics, and the structure is frozen at every temperature. Anharmonicity, the long free paths of sound waves, any electrons' heat and a film's interfaces are left out.", "known_error": "It usually reads low, and it failed its check on films. For about 55 bulk oxide glasses at room temperature, it gave a median 0.8 of the measured value, and 0.65 to 1.1 for eight in ten. About a quarter of those were measured as diffusivities, which we multiplied by our own heat capacities. For 19 oxide and nitride films the median was 0.8 too, but that range was 0.5 to 1.6, and it predicted the changes between one laboratory's films no better than assuming none. In–Zn and In–Ga–Zn oxides read 0.45 to 0.75, and no oxide of Hf or Zr could be checked. Other temperatures are nearly unchecked, and the cold values can be much lower still, as Si₃N₄'s was at 100 K.", "at_300_k_w_per_m_k": 0.984, "along_x_y_and_z_at_300_k_w_per_m_k": [0.967, 0.992, 0.994], "by_temperature_w_per_m_k": {"100 K": 0.447, "150 K": 0.653, "200 K": 0.8, "250 K": 0.906, "300 K": 0.984, "400 K": 1.09, "500 K": 1.15, "600 K": 1.19}}, "dielectric_response": {"method": "Perturbation theory in r²SCAN+rVV10 by our DFT code, on a shifted 2×2×2 mesh, with the ions' part from the harmonic modes at Γ. One soft mode can dominate that part in a cell.", "known_error": "These weren't themselves checked against measurements. In 356 oxide cells both constants were a median 2% above those of a method in VASP, whose static constant erred by about 25% against measured oxides. That one was 1.6 to 1.8 times too high for five of nine films with much La or Zr, and only 0.4 to 0.6 of the four highest measured constants, those of Nb₂O₅, SrTa₂O₆, LaLuO₃ and a bismuth borate.", "electronic_dielectric_constant": 2.72, "static_dielectric_constant": 7.72, "mean_born_charges_e": {"Al": 2.74, "O": -1.79, "Si": 3.15, "Y": 3.62}}, "run_times": ["r²SCAN+rVV10 relaxation, perturbation theory with a field and Allen–Feldman sums in our DFT code (99 atoms): 382 s on 16 vCPUs (AMD EPYC)."]}